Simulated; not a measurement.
{"material": "amorphous As₂₉Ge₂₈Se₄₃", "family": "infrared chalcogenide glasses", "design": {"base": "Se", "second": "Ge", "second_percent": 28, "third": "As", "third_percent": 29, "fourth": null, "fourth_percent": 0}, "nominal_atomic_percent": {"As": 29.0, "Ge": 28.0, "Se": 43.0}, "method": "A learned potential (a NEP) cooled 6 melts of about 100 atoms (starting temperature 1200 K) at 0.7 K/ps, under 0.3 GPa, and another, PET-MAD, annealed them. r²SCAN+rVV10 then relaxed each glass's atoms and volume at 0 K. The melts were cooled under a load, which was chosen to bring six trial glasses near their measured densities. So fast a quench leaves more disorder than a real glass has, and the composition may really crystallise or unmix. VASP then calculated the cells in r²SCAN+rVV10 at one k-point, without spin. A cell counts as relaxed if no force is over 0.15 eV/Å. A learned potential proposes how the ions follow a strain or a field, and directions in which it slides are pinned. That can leave one cell's modulus a fifth too high. The moduli are Voigt's averages, an upper bound. Neighbours are counted within 0.4 Å of the sum of their covalent radii but not across four-membered rings, and their means are over the atoms. The mean bond length averages each kind of bond's median. The formation energy is from the elements' crystals and molecules, whose runs had their own cutoff and k-meshes, with no correction. The electrons' responses are plain r²SCAN's. The spectrum is of independent electrons on a finer mesh, with the empty bands raised by HSE06's shift. Tauc's line is fitted where α is 100,000 to 400,000 per cm. The index is at 1550 nm, from that spectrum alone. The index leaves out the defects' absorption, below the Tauc gap or under 0.25 eV in r²SCAN. A nearly gapless cell's index can be a fifth from the others'.", "check_against_measurements": {"summary": "Against measurements on chalcogenide films and glasses, this method's mean error, and its root-mean-square error in a change, were: density 3% low and 4% (32 cases, and 1 with no value); Young's modulus 14% low and 20% (32 cases); index 7% high and 11% (18 cases); dielectric constant κ 4% high and 24% (8 cases, and 2 with no value); Tauc gap 22% low and 29% (27 cases). Over amorphous materials of all sorts, they were 1% high and 2% for 50 bond lengths, and 1% high and 13% for 53 coordination numbers. Between like materials the Tauc gap did no better than predicting no change. There were too few cases to judge dielectric constant κ. No formation energy or thermal conductivity was compared.", "properties": {"density": {"bar": "met", "least_change_taken_as_resolved": "10%"}, "Young's modulus": {"bar": "missed, with an error in a change of 20%, against a bar of 13% and 44% for predicting no change", "least_change_taken_as_resolved": "22%"}, "refractive index": {"bar": "missed, with an error in a change of 11%, against a bar of 3.5% and 22% for predicting no change", "least_change_taken_as_resolved": "13%"}, "mean bond length": {"bar": "missed, with an error in a change of 2.7% among films, against a bar of 2% and 22% for predicting no change", "least_change_taken_as_resolved": "4%"}, "mean coordination number": {"bar": "missed, with an error in a change of 13% (15% among films), against a bar of 10% and 69% for predicting no change", "least_change_taken_as_resolved": "17%"}}, "failed": {"Tauc gap, between like materials": "an error in a change of 29%, against a bar of 9% and 24% for predicting no change"}}, "remarks": ["Tauc's line is fitted to the cells' mean r²SCAN spectrum of independent electrons, raised by that much, where α is 100,000 to 400,000 cm⁻¹."], "density_g_per_cm3": {"mean": 4.552, "standard_error": 0.031, "cells": 6}, "youngs_modulus_gpa": {"mean": 23.788, "standard_error": 1.015, "cells": 6}, "refractive_index": {"mean": 3.09, "standard_error": 0.044, "cells": 4}, "static_dielectric_constant": {"mean": 12.846, "standard_error": 0.714, "cells": 4}, "tauc_gap_ev": {"mean": 1.249, "standard_error": 0.056, "cells": 4}, "mean_coordination": {"mean": 2.84, "standard_error": 0.012, "cells": 6}, "mean_bond_length_angstrom": {"mean": 2.434, "standard_error": 0.002, "cells": 6}, "formation_energy_ev_per_atom": {"mean": -0.084, "standard_error": 0.002, "cells": 6}, "reuss_lower_bound_on_youngs_modulus_gpa": 21.132, "neighbours": {"As": {"As": {"number": 1.563, "median_distance_angstrom": 2.492}, "Ge": {"number": 0.897, "median_distance_angstrom": 2.479}, "Se": {"number": 0.586, "median_distance_angstrom": 2.42}}, "Ge": {"As": {"number": 0.929, "median_distance_angstrom": 2.479}, "Ge": {"number": 0.274, "median_distance_angstrom": 2.491}, "Se": {"number": 2.583, "median_distance_angstrom": 2.398}}, "Se": {"As": {"number": 0.395, "median_distance_angstrom": 2.42}, "Ge": {"number": 1.682, "median_distance_angstrom": 2.398}}}, "spectrum": {"note": "Near and below the gap it includes the defect states that so fast a quench leaves.", "photon_energy_ev": [0.2, 0.7, 1.2, 1.7, 2.2, 2.7, 3.2, 3.7, 4.2], "epsilon_2": [0.0, 0.0, 0.45, 2.363, 4.694, 7.084, 8.841, 9.753, 10.505]}, "notes_on_the_results": {"remarks": ["HSE06's highest filled and lowest empty levels at Γ, which may be a defect's, lie 1.11, 1.48, 1.38, 1.08 eV apart in the cells. It puts the six levels on each side of the gap 0.43 eV further apart, on average, than r²SCAN does.", "The cells' own indices are 3.009, 3.018, 3.147, 3.182, and those cells' mean density is 4.570 g/cm³."]}, "run_times": ["melt and quench on a learned NEP in LAMMPS, and an anneal on PET-MAD-S 1.6, 6 runs (97 to 103 atoms): 1,225 to 1,301 s each on 4 vCPUs (AMD EPYC).", "r²SCAN+rVV10 relaxation in VASP, 6 runs (97 to 103 atoms): 546 to 1,501 s each on 16 vCPUs (AMD EPYC, Intel Xeon).", "r²SCAN response to a field in VASP, 4 runs (97 to 103 atoms): 1,137 to 3,292 s each on 16 vCPUs (AMD EPYC, Intel Xeon).", "r²SCAN+rVV10 force constants in VASP, 4 runs (97 to 103 atoms): 464 to 657 s each on 16 vCPUs (AMD EPYC).", "r²SCAN+rVV10 elastic constants in VASP, 6 runs (97 to 103 atoms): 618 to 1,069 s each on 16 vCPUs (AMD EPYC, Intel Xeon).", "HSE06 levels in VASP, 4 runs (97 to 103 atoms): 196 to 247 s each on 16 vCPUs (AMD EPYC).", "r²SCAN optical spectrum in VASP, 4 runs (97 to 103 atoms): 357 to 620 s each on 16 vCPUs (AMD EPYC, Intel Xeon)."]}